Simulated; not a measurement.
{"formula": "Ba2Sr2Sb3", "space_group": "C2/m", "property": "band gap under pressure", "method": {"name": "r²SCAN+rVV10, from cells of slightly less and more volume with the shape and atoms relaxed, at 0 K", "program": "dft", "known_error": "In our tests of r²SCAN on nine mostly stiff crystals without moments, the gap's dE/d ln V was on average 1.0 eV from the measured one and its dE/dP 7 meV per GPa, though a soft crystal's error per GPa can be many times that."}, "notes": ["The slopes leave out spin–orbit coupling, which can change them.", "The remaining notes are on the crystal's structure and ground state.", "Without spin–orbit coupling, a narrow gap in r²SCAN+rVV10 of a compound of Sb, Te, Hg or Tl can be too wide as well as too narrow."], "values": {"gap_slope_with_pressure_meV_per_GPa": null, "gap_slope_with_log_volume_eV": null, "least_direct_gap_slope_with_log_volume_eV": 1.63, "hydrostatic_bulk_modulus_GPa": 27.7}, "structure": {"cell": {"a": 18.053, "b": 5.35, "c": 14.341, "beta": 124.97}, "sites": [["Ba", "4i", 0.062, 0, 0.2962], ["Ba", "4i", 0.15, 0, 0.0379], ["Sr", "4i", 0.2472, 0, 0.647], ["Sr", "4i", 0.4172, 0, 0.3307], ["Sb", "4i", 0.1779, 0, 0.8166], ["Sb", "4i", 0.3564, 0, 0.5095], ["Sb", "4i", 0.4693, 0, 0.8831]], "relaxed_in": "r²SCAN+rVV10", "starting_structure": "a calculated one from the Open Quantum Materials Database"}, "ground_state": {"method": "r²SCAN+rVV10", "program": "dft", "energy_above_hull_meV_per_atom": 66, "band_gap_eV": 0.9, "band_gap_with_spin_orbit_eV": 0.84, "magnetic_order": "none"}, "notes_on_the_results": {"notes": ["With 2% less and more volume (steps of 0.02 in ln V), and the shape and atoms relaxed, the pressure changes by +0.57 and −0.53 GPa, which is a bulk modulus of 27.7 GPa. Each 1% of volume changes a by 0.51%, b by 0.06% and c by 0.41%, and the angles too.", "The r²SCAN+rVV10 gap changes by −16 meV when squeezed and by −1 meV when stretched. Those make no single slope, as the top of the valence bands moves to another k-point when squeezed. The squeezed side alone gives a dE/d ln V of 0.79 eV and the stretched side −0.03, and neither counts as a result.", "The least direct gap changes by −34 meV when squeezed and by +31 meV when stretched, so its dE/d ln V is 1.63 eV and its dE/dP is −58.9 meV per GPa."]}, "run_times": {"this_property": ["r²SCAN+rVV10 relaxation in a fixed cell, 9 runs (14 atoms, 81 k-points): from 12 s (1 step) to 37 s (5 steps) on 16 vCPUs, summing to 3.8 min.", "r²SCAN+rVV10 single point with band energies, 3 runs (14 atoms, 48 k-points, bands at 28 k-points): 14 to 16 s each on 16 vCPUs (AMD EPYC), summing to 44 s.", "Together these used 73 vCPU-minutes."]}}